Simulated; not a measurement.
{"material": "amorphous Si₃₁Al₂₉B₂₉La₁₁ oxynitride with 48% N", "nominal_atomic_percent": {"Al": 12.42, "B": 12.42, "La": 4.71, "N": 27.44, "O": 29.73, "Si": 13.28}, "how_its_cells_were_made": "The learned potential PET-MAD-S 1.6 cooled 6 melts of about 99 atoms (starting temperature 3500 to 4200 K) at 95 to 120 K/ps, with its pressure corrected to DFT's, to 45% of their starting temperature, and then to 300 K in a few ps. VASP, in r²SCAN+rVV10 without spin, then relaxed each glass's atoms and volume at 0 K. Springs kept the hot anions from pairing. So fast a quench leaves more disorder than a real glass has, and the composition may really crystallise or unmix.", "caution": "Some of these results are doubtful; see the notes after them.", "cell": "Number 3 of 6. One cell's values scatter about the glass's.", "atoms_in_the_cell": {"Al": 13, "B": 13, "La": 4, "N": 28, "O": 31, "Si": 14}, "structure": {"method": "A learned potential's quench, last relaxed in r²SCAN+rVV10 by our DFT code.", "cubic_cell_side_angstrom": 10.85, "positions_angstrom": {"Al": [[7.33, 7.26, 5.19], [2.61, 5.26, 0.78], [7.53, 3.81, 5.49], [5.72, 1.67, 0.2], [4.83, 5.65, 7.21], [1.67, 9.38, 0.07], [10.24, 3.56, 6.99], [9.38, 6.12, 4.01], [4.56, 2.69, 5.4], [6.85, 7.01, 10.15], [9.45, 5.64, 9.25], [2.8, 0.73, 3.3], [10.47, 6.69, 6.72]], "B": [[1.03, 1.28, 0.78], [7.08, 10.82, 2.03], [2.59, 0.92, 7.72], [7.81, 2.09, 9.72], [7.53, 8.99, 9.53], [1.29, 6.0, 4.64], [6.27, 8.45, 2.77], [8.67, 9.07, 3.21], [1.23, 8.13, 8.36], [4.08, 2.9, 1.17], [4.91, 6.99, 1.09], [3.46, 5.37, 5.17], [5.8, 9.56, 5.92]], "La": [[10.51, 0.22, 8.66], [4.14, 9.08, 8.4], [1.0, 3.44, 3.1], [8.48, 0.79, 4.93]], "N": [[7.08, 9.78, 6.1], [9.0, 1.83, 10.19], [2.36, 5.26, 4.33], [9.59, 5.21, 7.47], [8.05, 5.53, 5.17], [1.2, 0.99, 2.19], [1.22, 6.88, 7.67], [6.13, 0.03, 0.93], [5.48, 2.87, 1.65], [6.52, 2.3, 9.42], [0.08, 6.44, 4.93], [8.07, 8.34, 10.64], [8.7, 7.58, 6.74], [5.98, 7.74, 4.01], [6.26, 2.86, 4.49], [3.9, 1.93, 0.13], [5.38, 8.3, 1.62], [3.84, 10.31, 2.58], [9.79, 4.62, 10.71], [0.08, 1.27, 4.54], [4.51, 9.22, 5.86], [2.9, 1.99, 4.64], [3.66, 9.89, 10.7], [7.39, 9.5, 2.71], [3.55, 0.59, 8.56], [1.46, 0.46, 10.54], [7.56, 1.18, 2.68], [1.5, 1.08, 7.02]], "O": [[8.72, 7.82, 3.83], [5.28, 2.18, 6.93], [6.27, 8.48, 9.17], [6.35, 6.53, 6.78], [3.17, 7.91, 3.77], [7.69, 5.98, 8.95], [8.93, 2.8, 6.0], [3.82, 6.66, 8.29], [1.71, 8.68, 1.66], [9.67, 4.97, 2.68], [9.8, 9.98, 3.22], [1.05, 9.38, 8.01], [0.44, 2.53, 0.53], [4.16, 4.4, 5.84], [2.2, 5.21, 9.92], [10.69, 2.91, 8.64], [4.01, 6.58, 5.66], [10.18, 7.18, 9.49], [4.92, 4.38, 8.44], [3.09, 3.75, 1.61], [10.69, 9.37, 10.71], [1.66, 10.04, 3.92], [7.07, 4.1, 7.2], [8.23, 9.77, 8.61], [9.57, 10.26, 6.57], [1.02, 5.31, 1.55], [2.03, 7.94, 9.61], [0.77, 3.39, 5.88], [9.92, 7.08, 1.21], [5.8, 6.23, 0.38], [3.63, 6.59, 1.18]], "Si": [[1.35, 1.87, 5.57], [2.33, 6.38, 8.88], [0.32, 0.06, 3.4], [7.9, 5.85, 7.18], [8.41, 9.23, 7.02], [2.62, 9.11, 2.87], [4.45, 7.91, 4.75], [3.15, 0.65, 10.22], [4.76, 9.85, 1.17], [10.29, 5.5, 1.24], [6.43, 2.39, 2.89], [9.73, 8.08, 10.76], [5.89, 3.18, 8.04], [10.21, 3.04, 10.22]]}}, "density": {"method": "The volume that VASP's r²SCAN+rVV10 gave after the learned potential's quench.", "known_error": "It was 4% from the measured density (root mean square) in 45 oxide glasses and dense films.", "g_per_cm3": 3.03}, "thermal_conductivity": {"method": "Calculated by the harmonic theory of Allen and Feldman, in r²SCAN+rVV10 without spin, by our plane-wave PAW DFT code. That relaxed the cell's atoms again at its volume, to 0.003 eV/Å, and found its force constants by perturbation theory, at 500 eV and Γ. They were interpolated to 4×4×4 wavevectors, with the long-ranged forces of the Born charges. A mode's diffusivity sums its couplings to the others by the heat flux, and we gave that sum's delta function a Gaussian's standard deviation of 1.6 meV, which is four spacings of the lower half of the modes. The modes have Bose–Einstein statistics, and the structure is frozen at every temperature. Anharmonicity, the long free paths of sound waves, any electrons' heat and a film's interfaces are left out.", "known_error": "It usually reads low, and it failed its check on films. For about 55 bulk oxide glasses at room temperature, it gave a median 0.8 of the measured value, and 0.65 to 1.1 for eight in ten. About a quarter of those were measured as diffusivities, which we multiplied by our own heat capacities. For 19 oxide and nitride films the median was 0.8 too, but that range was 0.5 to 1.6, and it predicted the changes between one laboratory's films no better than assuming none. In–Zn and In–Ga–Zn oxides read 0.45 to 0.75, and no oxide of Hf or Zr could be checked. Other temperatures are nearly unchecked, and the cold values can be much lower still, as Si₃N₄'s was at 100 K.", "at_300_k_w_per_m_k": 0.803, "along_x_y_and_z_at_300_k_w_per_m_k": [0.853, 0.71, 0.845], "by_temperature_w_per_m_k": {"100 K": 0.351, "150 K": 0.518, "200 K": 0.642, "250 K": 0.734, "300 K": 0.803, "400 K": 0.894, "500 K": 0.949, "600 K": 0.984}}, "dielectric_response": {"method": "Perturbation theory in r²SCAN+rVV10 by our DFT code, on a shifted 2×2×2 mesh, with the ions' part from the harmonic modes at Γ. One soft mode can dominate that part in a cell.", "known_error": "These weren't themselves checked against measurements. In 356 oxide cells both constants were a median 2% above those of a method in VASP, whose static constant erred by about 25% against measured oxides. That one was 1.6 to 1.8 times too high for five of nine films with much La or Zr, and only 0.4 to 0.6 of the four highest measured constants, those of Nb₂O₅, SrTa₂O₆, LaLuO₃ and a bismuth borate.", "electronic_dielectric_constant": 3.24, "static_dielectric_constant": 7.51, "mean_born_charges_e": {"Al": 2.7, "B": 1.96, "La": 3.93, "N": -2.18, "O": -1.9, "Si": 3.14}}, "notes_on_the_results": {"caution": ["In this cell, as last relaxed in r²SCAN+rVV10 by our DFT code, boron has only two neighbours within 2 Å at 4 of 13 sites. The learned potential's fast quench often leaves such atoms, which a real glass needn't have. In r²SCAN+rVV10, cells with them typically have a harmonic mode at 1,800 to 2,100 cm⁻¹, which cells without them lack."]}, "run_times": ["r²SCAN+rVV10 relaxation, perturbation theory with a field and Allen–Feldman sums in our DFT code (103 atoms): 384 s on 16 vCPUs (AMD EPYC)."]}